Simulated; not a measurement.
{"material": "amorphous Ti₀.₆Nb₀.₄O₂.₂ on InGaAs₂", "family": "amorphous insulators on silicon, germanium and other cubic channels", "design": {"channel": "InGaAs2", "host": "Ti", "guest": "Nb", "share": 0.4, "nitrogen": 0}, "what": "one periodic stack of amorphous Ti₀.₆Nb₀.₄O₂.₂ and InGaAs₂(001), with two interfaces", "formula": "Ga24In24Nb18Ti27As40O111", "method": "A stack is periodic, with two abrupt interfaces on InGaAs₂(001), and has no native oxide, interlayer, hydrogen or fixed charge. Both of the channel's faces end in Ga and In. The insulator has just enough extra anions to take the electrons of the faces' cut bonds. The channel is an unstrained, ordered cell of eight atoms, and not a random alloy. The insulator was melted and quenched between the faces by the learned potential PET-MAD, with every mass set to 25 u, under restraints that keep the channel whole, its back bonds free of anions, the anions apart and the film unpolarised. Then r²SCAN relaxed it for up to about eight steps at one k-point, with the channel's inner planes held, and lined up the two sides by the potentials at their atoms. The insulator's edges are medians over 6 cells of the glass alone, which PET-MAD quenched and r²SCAN relaxed. They are from PBE0 with 1/ε∞ of exact exchange, in one snapshot of PET-MAD's zero-point and 300 K vibrations. The channel's edges are HSE06's at r²SCAN's lattice, with the valence edge raised as spin–orbit coupling raises r²SCAN's. The code is our DFT code, but for the channel's lattice and spin–orbit shift and the glass's ε∞, which are VASP's.", "check_against_measurements": {"summary": "This method failed its check, against internal photoemission from one group on 12 channels and photoemission from seven groups on silicon. Between channels, a change in the insulator's conduction edge over the channel's valence edge was 0.68 eV off (root mean square), where 0.5 was allowed and predicting no change gives 0.70. A change of insulator was 0.69 eV off for electrons, against 0.64, and 0.87 for holes, against 0.92. Without silica, both were about twice as far off as predicting no change. Against internal photoemission, the conduction edges of insulators other than silica lay 0.5 eV too low on silicon, on average, and 0.5 eV too high on germanium. Barriers for holes were 0.7 eV too high on average, and Al₂O₃'s and HfO₂'s on silicon 0.9 to 2.3 eV too high. Nine of the alloy channels weren't compared, SiGe among them. The channel's gap, which the barrier for electrons subtracts, is unchecked, as are the density, the permittivity and the bonds.", "properties": {}}, "caveats": ["The potential feels no long-range field, and it sets where the ions near the interface end up, and so the interface's dipole. Melting eight pairs again in r²SCAN moved their mean barriers by up to 0.7 eV, and the standard errors leave that out.", "A stack has a gap if r²SCAN gives it over 0.3 eV at its one k-point. The others are averaged in, and the mean is unsound if they are the majority.", "By our own rule, a cell is partly crystallised if its cations' strongest Bragg peak is over half a perfect crystal's. Glassy ones have 0.15 to 0.4 of it, and some lie between.", "The hybrid's gaps of these glasses can miss those of real films by about 2 eV either way. Silica's is 9.9 eV against a measured 8.9 (Afanas'ev and Stesmans, 2000)."], "this_stack": {"electron_barrier_ev": 1.573, "hole_barrier_ev": 2.906, "r2scan_gap_at_one_k_point_ev": 1.417}, "mean_of_all_stacks": {"electron_barrier_ev": 1.382, "hole_barrier_ev": 3.1, "percent_with_a_gap": 100.0}, "partly_crystallised": false, "strongest_bragg_peak_of_the_cations": 0.21, "mean_atom_of_the_channel_faces": {"bonds_to_insulator_anions": 2.188, "bonds_to_insulator_cations": 0.125, "bonds_along_the_face": 0.0, "share_with_under_four_bonds": 0.062}, "largest_force_left_ev_angstrom": 0.096, "quench_ps": 13.8, "structure_from_learned_potential": {"lattice_angstrom": [[11.782, 0.0, 0.0], [0.0, 11.782, 0.0], [0.0, 0.0, 36.494]], "sites_fractional": [["Ga", 0.9764, 0.0245, 0.4046], ["In", 0.2012, 0.221, 0.4161], ["Ga", 0.9905, 0.4827, 0.3881], ["In", 0.2572, 0.7849, 0.4021], ["Ga", 0.4852, 0.9735, 0.3927], ["In", 0.7464, 0.265, 0.4077], ["Ga", 0.5354, 0.5443, 0.3966], ["In", 0.783, 0.7813, 0.4004], ["As", 0.1296, 0.3605, 0.362], ["As", 0.3739, 0.1336, 0.3691], ["As", 0.1012, 0.8877, 0.3648], ["As", 0.3803, 0.6374, 0.3639], ["As", 0.6108, 0.3777, 0.3637], ["As", 0.8724, 0.142, 0.3616], ["As", 0.6228, 0.8716, 0.3561], ["As", 0.8873, 0.6345, 0.3578], ["Ga", 0.0008, 0.2505, 0.3219], ["In", 0.2489, 0.0038, 0.3246], ["Ga", 0.0076, 0.7572, 0.3213], ["In", 0.2545, 0.5021, 0.3232], ["Ga", 0.4932, 0.2487, 0.3244], ["In", 0.7543, 0.0074, 0.3209], ["Ga", 0.5, 0.7483, 0.3207], ["In", 0.7484, 0.4987, 0.3223], ["As", 0.1151, 0.125, 0.2825], ["As", 0.385, 0.375, 0.2825], ["As", 0.1151, 0.625, 0.2825], ["As", 0.385, 0.875, 0.2825], ["As", 0.6151, 0.125, 0.2825], ["As", 0.885, 0.375, 0.2825], ["As", 0.6151, 0.625, 0.2825], ["As", 0.885, 0.875, 0.2825], ["Ga", 0.0, 0.0, 0.2421], ["In", 0.25, 0.25, 0.2421], ["Ga", 0.0, 0.5, 0.2421], ["In", 0.25, 0.75, 0.2421], ["Ga", 0.5, 0.0, 0.2421], ["In", 0.75, 0.25, 0.2421], ["Ga", 0.5, 0.5, 0.2421], ["In", 0.75, 0.75, 0.2421], ["As", 0.1151, 0.375, 0.2018], ["As", 0.385, 0.125, 0.2018], ["As", 0.1151, 0.875, 0.2018], ["As", 0.385, 0.625, 0.2018], ["As", 0.6151, 0.375, 0.2018], ["As", 0.885, 0.125, 0.2018], ["As", 0.6151, 0.875, 0.2018], ["As", 0.885, 0.625, 0.2018], ["Ga", 0.0, 0.25, 0.1614], ["In", 0.25, 0.0, 0.1614], ["Ga", 0.0, 0.75, 0.1614], ["In", 0.25, 0.5, 0.1614], ["Ga", 0.5, 0.25, 0.1614], ["In", 0.75, 0.0, 0.1614], ["Ga", 0.5, 0.75, 0.1614], ["In", 0.75, 0.5, 0.1614], ["As", 0.1151, 0.125, 0.1211], ["As", 0.385, 0.375, 0.1211], ["As", 0.1151, 0.625, 0.1211], ["As", 0.385, 0.875, 0.1211], ["As", 0.6151, 0.125, 0.1211], ["As", 0.885, 0.375, 0.1211], ["As", 0.6151, 0.625, 0.1211], ["As", 0.885, 0.875, 0.1211], ["Ga", 0.999, 0.0023, 0.0802], ["In", 0.2512, 0.2448, 0.078], ["Ga", 0.9958, 0.5079, 0.0798], ["In", 0.25, 0.7508, 0.0803], ["Ga", 0.4948, 0.0013, 0.0818], ["In", 0.7532, 0.2496, 0.0806], ["Ga", 0.4961, 0.5037, 0.0836], ["In", 0.755, 0.7498, 0.0784], ["As", 0.1048, 0.3815, 0.0399], ["As", 0.4042, 0.1292, 0.039], ["As", 0.1162, 0.8783, 0.0408], ["As", 0.3935, 0.6282, 0.0407], ["As", 0.6143, 0.3855, 0.0466], ["As", 0.8934, 0.1379, 0.0355], ["As", 0.6145, 0.8819, 0.0407], ["As", 0.88, 0.6224, 0.0356], ["Ga", 0.9579, 0.3101, 0.9948], ["In", 0.2548, 0.0119, 0.0039], ["Ga", 0.0061, 0.7465, 0.9993], ["In", 0.2792, 0.4747, 0.0065], ["Ga", 0.5211, 0.2964, 0.9943], ["In", 0.7076, 0.0556, 0.0085], ["Ga", 0.5311, 0.733, 1.0], ["In", 0.7147, 0.5062, 0.9964], ["Nb", 0.7114, 0.9942, 0.4633], ["O", 0.8588, 0.174, 0.8062], ["Ti", 0.9733, 0.5232, 0.7572], ["Ti", 0.2426, 0.6364, 0.7884], ["O", 0.2327, 0.3313, 0.706], ["Nb", 0.7131, 0.2854, 0.9364], ["O", 0.3868, 0.4844, 0.503], ["O", 0.7336, 0.3682, 0.4605], ["O", 0.7396, 0.8044, 0.4633], ["Ti", 0.5754, 0.9091, 0.7956], ["O", 0.4363, 0.8159, 0.9702], ["Ti", 0.9004, 0.3378, 0.8204], ["Ti", 0.0666, 0.9183, 0.9347], ["O", 0.7299, 0.3904, 0.8958], ["Nb", 0.8465, 0.0212, 0.8084], ["O", 0.7258, 0.1398, 0.4477], ["O", 0.9453, 0.0198, 0.5657], ["O", 0.8318, 0.0101, 0.6498], ["O", 0.9802, 0.7129, 0.5028], ["O", 0.9503, 0.9614, 0.8404], ["O", 0.083, 0.7796, 0.5748], ["O", 0.0844, 0.871, 0.7902], ["O", 0.6059, 0.3888, 0.9596], ["Ti", 0.1908, 0.2078, 0.5573], ["O", 0.277, 0.5073, 0.761], ["Nb", 0.5515, 0.2868, 0.6942], ["O", 0.8743, 0.3952, 0.4085], ["O", 0.5351, 0.8964, 0.5652], ["Nb", 0.0071, 0.2108, 0.9082], ["O", 0.0435, 0.93, 0.6281], ["Ti", 0.0424, 0.3816, 0.5838], ["O", 0.49, 0.1689, 0.7164], ["O", 0.0886, 0.6515, 0.9691], ["O", 0.9577, 0.7272, 0.8419], ["O", 0.8162, 0.5253, 0.7536], ["Ti", 0.483, 0.2251, 0.8837], ["O", 0.1733, 0.7105, 0.8336], ["O", 0.6015, 0.7595, 0.7921], ["Nb", 0.8917, 0.9429, 0.6066], ["O", 0.117, 0.1169, 0.5254], ["Nb", 0.9864, 0.6745, 0.5968], ["O", 0.695, 0.982, 0.819], ["O", 0.608, 0.5693, 0.8468], ["O", 0.382, 0.892, 0.423], ["O", 0.5797, 0.9432, 0.4981], ["O", 0.8525, 0.2053, 0.9286], ["Ti", 0.2543, 0.851, 0.7168], ["O", 0.3842, 0.2672, 0.9187], ["Nb", 0.2453, 0.2817, 0.9445], ["Ti", 0.2519, 0.4004, 0.5017], ["Ti", 0.6541, 0.4255, 0.854], ["O", 0.6705, 0.3393, 0.7258], ["Nb", 0.0833, 0.8407, 0.8442], ["O", 0.2934, 0.8854, 0.5911], ["O", 0.2367, 0.8337, 0.6655], ["O", 0.6173, 0.1924, 0.9055], ["O", 0.9685, 0.8638, 0.9671], ["O", 0.3559, 0.8812, 0.5112], ["O", 0.5263, 0.3431, 0.854], ["O", 0.2358, 0.5627, 0.6807], ["O", 0.9952, 0.5433, 0.5711], ["O", 0.5545, 0.9717, 0.7512], ["O", 0.4175, 0.8358, 0.7037], ["O", 0.2992, 0.1472, 0.5887], ["Ti", 0.8606, 0.4706, 0.4545], ["Nb", 0.4082, 0.1438, 0.6261], ["Nb", 0.8286, 0.332, 0.5275], ["O", 0.3768, 0.0461, 0.6627], ["Ti", 0.7009, 0.4353, 0.7636], ["O", 0.2854, 0.6781, 0.9241], ["O", 0.2292, 0.3338, 0.4591], ["O", 0.8869, 0.1972, 0.509], ["O", 0.2206, 0.1509, 0.9696], ["O", 0.9203, 0.4814, 0.8398], ["Nb", 0.0823, 0.6378, 0.4708], ["O", 0.6064, 0.5733, 0.5069], ["O", 0.6245, 0.6748, 0.4099], ["O", 0.9599, 0.693, 0.7485], ["O", 0.6686, 0.2094, 0.6608], ["Ti", 0.6356, 0.6669, 0.4601], ["O", 0.6366, 0.6493, 0.9784], ["Nb", 0.6766, 0.0637, 0.642], ["O", 0.8728, 0.9506, 0.7619], ["O", 0.4927, 0.7299, 0.4745], ["O", 0.4534, 0.2783, 0.6468], ["O", 0.2196, 0.4524, 0.9507], ["O", 0.2167, 0.9132, 0.954], ["O", 0.4401, 0.9146, 0.8177], ["Ti", 0.1613, 0.5882, 0.9313], ["Ti", 0.4439, 0.9227, 0.4721], ["O", 0.3849, 0.6395, 0.8091], ["O", 0.4128, 0.6854, 0.552], ["O", 0.1506, 0.3665, 0.5449], ["O", 0.9096, 0.4419, 0.5019], ["O", 0.0137, 0.5289, 0.4379], ["O", 0.5776, 0.9724, 0.4338], ["Ti", 0.0277, 0.5934, 0.8433], ["O", 0.0802, 0.1059, 0.4294], ["O", 0.8227, 0.3685, 0.9768], ["Ti", 0.4436, 0.1855, 0.504], ["Nb", 0.3062, 0.4546, 0.7134], ["O", 0.3055, 0.9901, 0.7314], ["O", 0.8612, 0.7894, 0.597], ["O", 0.9649, 0.3742, 0.7782], ["Ti", 0.631, 0.0054, 0.5471], ["O", 0.7635, 0.0062, 0.5133], ["Nb", 0.4544, 0.9836, 0.7106], ["O", 0.1635, 0.5354, 0.498], ["O", 0.0475, 0.2929, 0.9537], ["O", 0.977, 0.9488, 0.4881], ["Ti", 0.6009, 0.4117, 0.4838], ["Ti", 0.5361, 0.6265, 0.8059], ["O", 0.1997, 0.7153, 0.4502], ["Nb", 0.9944, 0.8431, 0.7512], ["O", 0.1686, 0.2496, 0.9002], ["O", 0.0841, 0.565, 0.7937], ["O", 0.5462, 0.0903, 0.6078], ["O", 0.5958, 0.9808, 0.674], ["O", 0.0799, 0.8232, 0.8974], ["O", 0.3687, 0.3311, 0.987], ["O", 0.9465, 0.6159, 0.6456], ["O", 0.4117, 0.1131, 0.8594], ["O", 0.5508, 0.1323, 0.5355], ["O", 0.2055, 0.952, 0.8485], ["Ti", 0.4578, 0.6192, 0.5102], ["Ti", 0.334, 0.8191, 0.9351], ["O", 0.9668, 0.2648, 0.8625], ["O", 0.5765, 0.5195, 0.7722], ["Ti", 0.9721, 0.0663, 0.5194], ["O", 0.634, 0.1833, 0.9784], ["O", 0.0281, 0.0548, 0.9138], ["O", 0.083, 0.235, 0.592], ["O", 0.8459, 0.9481, 0.4276], ["O", 0.0894, 0.5605, 0.8889], ["O", 0.6738, 0.3613, 0.5289], ["O", 0.3924, 0.8895, 0.8954], ["O", 0.733, 0.0042, 0.5896], ["O", 0.7841, 0.5954, 0.4552], ["O", 0.9711, 0.7585, 0.4346], ["Nb", 0.1719, 0.8361, 0.6202], ["Nb", 0.0813, 0.5441, 0.6645], ["Ti", 0.3973, 0.8392, 0.5568], ["O", 0.1331, 0.6738, 0.6281], ["O", 0.3213, 0.2596, 0.5244], ["O", 0.8903, 0.3426, 0.5736], ["O", 0.4636, 0.4201, 0.7033], ["O", 0.09, 0.8802, 0.7137], ["O", 0.5109, 0.2922, 0.4755], ["O", 0.7365, 0.3743, 0.8117], ["Ti", 0.3561, 0.9697, 0.855], ["O", 0.5521, 0.5119, 0.4459], ["Ti", 0.9069, 0.8176, 0.4729], ["O", 0.027, 0.4996, 0.7108], ["O", 0.2435, 0.7396, 0.7521], ["O", 0.3983, 0.0733, 0.4739], ["O", 0.0856, 0.4275, 0.631]]}, "structure_after_r2scan": {"lattice_angstrom": [[11.782, 0.0, 0.0], [0.0, 11.782, 0.0], [0.0, 0.0, 36.494]], "sites_fractional": [["Ga", 0.984, 0.0106, 0.4049], ["In", 0.1998, 0.2115, 0.4158], ["Ga", 0.9922, 0.4796, 0.3889], ["In", 0.2587, 0.7715, 0.405], ["Ga", 0.4835, 0.9694, 0.3942], ["In", 0.7549, 0.2527, 0.4084], ["Ga", 0.5397, 0.529, 0.3975], ["In", 0.767, 0.778, 0.3975], ["As", 0.1294, 0.3564, 0.3623], ["As", 0.375, 0.1313, 0.3705], ["As", 0.1072, 0.8779, 0.366], ["As", 0.384, 0.6295, 0.3655], ["As", 0.6161, 0.3665, 0.3644], ["As", 0.8798, 0.1332, 0.3624], ["As", 0.6164, 0.8722, 0.3546], ["As", 0.8885, 0.6332, 0.3598], ["Ga", 0.0, 0.249, 0.3218], ["In", 0.2488, 0.002, 0.3253], ["Ga", 0.0062, 0.7546, 0.3216], ["In", 0.2534, 0.5003, 0.3236], ["Ga", 0.4936, 0.2469, 0.3242], ["In", 0.7544, 0.0073, 0.3209], ["Ga", 0.4957, 0.7434, 0.3206], ["In", 0.7487, 0.4978, 0.3232], ["As", 0.1151, 0.125, 0.2825], ["As", 0.385, 0.375, 0.2825], ["As", 0.1151, 0.625, 0.2825], ["As", 0.385, 0.875, 0.2825], ["As", 0.6151, 0.125, 0.2825], ["As", 0.885, 0.375, 0.2825], ["As", 0.6151, 0.625, 0.2825], ["As", 0.885, 0.875, 0.2825], ["Ga", 0.0, 0.0, 0.2421], ["In", 0.25, 0.25, 0.2421], ["Ga", 0.0, 0.5, 0.2421], ["In", 0.25, 0.75, 0.2421], ["Ga", 0.5, 0.0, 0.2421], ["In", 0.75, 0.25, 0.2421], ["Ga", 0.5, 0.5, 0.2421], ["In", 0.75, 0.75, 0.2421], ["As", 0.1151, 0.375, 0.2018], ["As", 0.385, 0.125, 0.2018], ["As", 0.1151, 0.875, 0.2018], ["As", 0.385, 0.625, 0.2018], ["As", 0.6151, 0.375, 0.2018], ["As", 0.885, 0.125, 0.2018], ["As", 0.6151, 0.875, 0.2018], ["As", 0.885, 0.625, 0.2018], ["Ga", 0.0, 0.25, 0.1614], ["In", 0.25, 0.0, 0.1614], ["Ga", 0.0, 0.75, 0.1614], ["In", 0.25, 0.5, 0.1614], ["Ga", 0.5, 0.25, 0.1614], ["In", 0.75, 0.0, 0.1614], ["Ga", 0.5, 0.75, 0.1614], ["In", 0.75, 0.5, 0.1614], ["As", 0.1151, 0.125, 0.1211], ["As", 0.385, 0.375, 0.1211], ["As", 0.1151, 0.625, 0.1211], ["As", 0.385, 0.875, 0.1211], ["As", 0.6151, 0.125, 0.1211], ["As", 0.885, 0.375, 0.1211], ["As", 0.6151, 0.625, 0.1211], ["As", 0.885, 0.875, 0.1211], ["Ga", 0.0001, 0.0006, 0.0802], ["In", 0.2524, 0.2429, 0.0781], ["Ga", 0.9972, 0.5055, 0.0799], ["In", 0.25, 0.7507, 0.0806], ["Ga", 0.4971, 0.9998, 0.0818], ["In", 0.7549, 0.2474, 0.0808], ["Ga", 0.4968, 0.5026, 0.0835], ["In", 0.7567, 0.7473, 0.0789], ["As", 0.1047, 0.3763, 0.0402], ["As", 0.4045, 0.1262, 0.0391], ["As", 0.1151, 0.8751, 0.0407], ["As", 0.3911, 0.6252, 0.0412], ["As", 0.6147, 0.3823, 0.0474], ["As", 0.8941, 0.1337, 0.0359], ["As", 0.6146, 0.8768, 0.0416], ["As", 0.8794, 0.6173, 0.036], ["Ga", 0.9563, 0.3037, 0.9952], ["In", 0.257, 0.0045, 0.004], ["Ga", 0.0074, 0.7395, 0.0002], ["In", 0.2769, 0.4718, 0.0068], ["Ga", 0.5195, 0.2908, 0.996], ["In", 0.7108, 0.0464, 0.0088], ["Ga", 0.529, 0.7292, 0.0015], ["In", 0.7142, 0.5023, 0.9967], ["Nb", 0.7192, 0.9753, 0.4626], ["O", 0.8676, 0.1544, 0.8052], ["Ti", 0.977, 0.4996, 0.7584], ["Ti", 0.2513, 0.6064, 0.789], ["O", 0.2345, 0.2945, 0.7118], ["Nb", 0.7109, 0.2759, 0.9386], ["O", 0.3861, 0.469, 0.5015], ["O", 0.7513, 0.3447, 0.4635], ["O", 0.7488, 0.7849, 0.4605], ["Ti", 0.5912, 0.8804, 0.7953], ["O", 0.431, 0.8128, 0.9728], ["Ti", 0.9054, 0.319, 0.8204], ["Ti", 0.0673, 0.9065, 0.9341], ["O", 0.7298, 0.3773, 0.8966], ["Nb", 0.8602, 0.0016, 0.8066], ["O", 0.7295, 0.1208, 0.4474], ["O", 0.9633, 0.9925, 0.5629], ["O", 0.8492, 0.9794, 0.648], ["O", 0.9866, 0.6993, 0.5032], ["O", 0.9657, 0.9446, 0.8385], ["O", 0.1122, 0.7337, 0.5753], ["O", 0.0958, 0.8451, 0.7887], ["O", 0.6068, 0.3827, 0.9608], ["Ti", 0.2064, 0.1829, 0.5567], ["O", 0.2897, 0.476, 0.7636], ["Nb", 0.5619, 0.2479, 0.6955], ["O", 0.8771, 0.3892, 0.4092], ["O", 0.5502, 0.871, 0.5645], ["Nb", 0.006, 0.2012, 0.9099], ["O", 0.0604, 0.8986, 0.6254], ["Ti", 0.0514, 0.3459, 0.5853], ["O", 0.5022, 0.1281, 0.7169], ["O", 0.0907, 0.6421, 0.9707], ["O", 0.9659, 0.71, 0.8415], ["O", 0.8187, 0.4968, 0.7541], ["Ti", 0.483, 0.2109, 0.8849], ["O", 0.1808, 0.6877, 0.8343], ["O", 0.6152, 0.7303, 0.7928], ["Nb", 0.9068, 0.9164, 0.6035], ["O", 0.1345, 0.0952, 0.5237], ["Nb", 0.0, 0.6406, 0.5976], ["O", 0.711, 0.9554, 0.8177], ["O", 0.6127, 0.5507, 0.8483], ["O", 0.3826, 0.8837, 0.4243], ["O", 0.5903, 0.9245, 0.4977], ["O", 0.8527, 0.1984, 0.9317], ["Ti", 0.2679, 0.8135, 0.7151], ["O", 0.3826, 0.255, 0.9192], ["Nb", 0.2441, 0.2759, 0.9451], ["Ti", 0.2533, 0.3838, 0.5027], ["Ti", 0.656, 0.4059, 0.8546], ["O", 0.675, 0.3036, 0.7291], ["Nb", 0.095, 0.8217, 0.8432], ["O", 0.3098, 0.8621, 0.5921], ["O", 0.2539, 0.7965, 0.6643], ["O", 0.6139, 0.1796, 0.9084], ["O", 0.9698, 0.8526, 0.9666], ["O", 0.3661, 0.8649, 0.5118], ["O", 0.5259, 0.3274, 0.8546], ["O", 0.2442, 0.5217, 0.6822], ["O", 0.0039, 0.5094, 0.5728], ["O", 0.5704, 0.9333, 0.7495], ["O", 0.4332, 0.7935, 0.7035], ["O", 0.3149, 0.1174, 0.5871], ["Ti", 0.8748, 0.4546, 0.4565], ["Nb", 0.423, 0.1071, 0.6249], ["Nb", 0.8395, 0.3071, 0.5259], ["O", 0.3949, 0.0056, 0.6611], ["Ti", 0.7042, 0.4067, 0.7649], ["O", 0.2865, 0.6705, 0.9256], ["O", 0.2278, 0.3168, 0.4609], ["O", 0.8985, 0.172, 0.5072], ["O", 0.2209, 0.1491, 0.9722], ["O", 0.9228, 0.4665, 0.8374], ["Nb", 0.0933, 0.625, 0.4724], ["O", 0.6094, 0.554, 0.5084], ["O", 0.6331, 0.6553, 0.4103], ["O", 0.9624, 0.6685, 0.7508], ["O", 0.6809, 0.1731, 0.6625], ["Ti", 0.6449, 0.6468, 0.4607], ["O", 0.6347, 0.6461, 0.9799], ["Nb", 0.6935, 0.0305, 0.6415], ["O", 0.8908, 0.9306, 0.7607], ["O", 0.5025, 0.7128, 0.4744], ["O", 0.4633, 0.2384, 0.6482], ["O", 0.2186, 0.4467, 0.9508], ["O", 0.2165, 0.9069, 0.9538], ["O", 0.4589, 0.893, 0.8188], ["Ti", 0.1609, 0.5819, 0.9318], ["Ti", 0.4514, 0.908, 0.4721], ["O", 0.3924, 0.6176, 0.8111], ["O", 0.4208, 0.6642, 0.5515], ["O", 0.1609, 0.3416, 0.5475], ["O", 0.9275, 0.4165, 0.503], ["O", 0.0236, 0.5153, 0.4395], ["O", 0.5825, 0.9513, 0.4338], ["Ti", 0.0332, 0.5759, 0.8429], ["O", 0.0791, 0.0987, 0.4312], ["O", 0.8217, 0.3644, 0.978], ["Ti", 0.457, 0.1709, 0.5051], ["Nb", 0.3123, 0.4165, 0.7161], ["O", 0.3217, 0.9518, 0.7292], ["O", 0.882, 0.7621, 0.5949], ["O", 0.976, 0.3503, 0.7787], ["Ti", 0.6431, 0.9829, 0.5458], ["O", 0.775, 0.9825, 0.5125], ["Nb", 0.4714, 0.9417, 0.7084], ["O", 0.1627, 0.516, 0.5009], ["O", 0.0478, 0.2866, 0.9546], ["O", 0.9933, 0.9294, 0.4858], ["Ti", 0.6174, 0.3952, 0.4854], ["Ti", 0.5431, 0.6012, 0.8067], ["O", 0.2204, 0.6961, 0.4547], ["Nb", 0.0057, 0.8167, 0.7497], ["O", 0.166, 0.2396, 0.9012], ["O", 0.0931, 0.5411, 0.7939], ["O", 0.5639, 0.0598, 0.6076], ["O", 0.6134, 0.9423, 0.6724], ["O", 0.0854, 0.8117, 0.8966], ["O", 0.3693, 0.3311, 0.987], ["O", 0.9541, 0.5821, 0.6454], ["O", 0.4176, 0.0962, 0.8599], ["O", 0.5642, 0.1132, 0.5364], ["O", 0.2198, 0.9289, 0.8472], ["Ti", 0.4615, 0.6007, 0.5086], ["Ti", 0.3351, 0.8119, 0.936], ["O", 0.9634, 0.252, 0.8639], ["O", 0.5789, 0.49, 0.7737], ["Ti", 0.9894, 0.0457, 0.5169], ["O", 0.6348, 0.1782, 0.9809], ["O", 0.0266, 0.0452, 0.9158], ["O", 0.0962, 0.2007, 0.592], ["O", 0.8563, 0.9297, 0.4276], ["O", 0.087, 0.5487, 0.8899], ["O", 0.6862, 0.3452, 0.5305], ["O", 0.4016, 0.8787, 0.8969], ["O", 0.7499, 0.9758, 0.5884], ["O", 0.7916, 0.5747, 0.4621], ["O", 0.9989, 0.7406, 0.4358], ["Nb", 0.1867, 0.8039, 0.6191], ["Nb", 0.0892, 0.5106, 0.6654], ["Ti", 0.4104, 0.8174, 0.5564], ["O", 0.1402, 0.6416, 0.6318], ["O", 0.3344, 0.2446, 0.5253], ["O", 0.9013, 0.3074, 0.5724], ["O", 0.4671, 0.3762, 0.7057], ["O", 0.1042, 0.8428, 0.7121], ["O", 0.525, 0.2775, 0.477], ["O", 0.7406, 0.3502, 0.813], ["Ti", 0.3699, 0.9512, 0.8548], ["O", 0.5655, 0.4944, 0.4467], ["Ti", 0.9189, 0.8005, 0.4702], ["O", 0.0321, 0.4759, 0.7123], ["O", 0.2529, 0.7055, 0.7517], ["O", 0.4104, 0.0595, 0.4752], ["O", 0.0907, 0.39, 0.6333]]}, "definitions": "The barrier for holes is the channel's valence edge less the insulator's, and that for electrons is the insulator's conduction edge less the channel's. By our own rule, the glass's valence edge passes over one filled level for every 20 anions, which in oxides usually puts it 0.2 to 0.7 eV under the highest, and with nitrogen can put it further. Its conduction edge passes over up to as many empty levels that are spread over fewer than ten atoms.", "run_times": ["r²SCAN and HSE06 on the channel's crystal in our DFT code (8 atoms): 279 s on 16 vCPUs (AMD EPYC).", "melt, quench and vibrations of the glass with PET-MAD, 6 runs (96 atoms): 1,550 to 1,651 s each on 4 vCPUs (AMD EPYC).", "r²SCAN relaxation of the glass in our DFT code, 6 runs (96 atoms): 234 to 542 s each on 16 vCPUs (AMD EPYC).", "levels of the glass in our DFT code, once with HSE06 and twice with dielectric-dependent PBE0, 6 runs (96 atoms): 279 to 1,022 s each on 16 vCPUs (AMD EPYC, Intel Xeon).", "melt and quench of the insulator on the channel with PET-MAD, 10 runs (244 atoms): 596 to 1,836 s each on 16 vCPUs (AMD EPYC, Intel Xeon).", "r²SCAN relaxation of the stack in our DFT code, 10 runs (244 atoms): 278 to 617 s each on 16 vCPUs (AMD EPYC, Intel Xeon)."]}